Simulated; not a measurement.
{"formula": "MnInTiTe3", "space_group": "P2_1/m", "property": "magnetic ordering temperature, exchange couplings and magnons", "method": {"name": "r²SCAN linear response, with a classical Monte Carlo", "program": "The DFT code and UppASD 6.0.2", "known_error": "On insulators it came within a fifth of the measured ordering temperature for 10 of 16 in our first test, but within a quarter for only 3 of 11 in a second, where it gave 0.5 to 5 times the measured one."}, "notes": ["These values belong to the calculated collinear order, which may well not be the real one, and another order would have others.", "The spins are turned slightly, with all the electrons free to relax, and the energy is mapped on E = −Σ J e·e over pairs of unit vectors, so a positive J favours parallel spins.", "The response is on a k-mesh of 48 points, with 252 empty bands and a smearing of 0.05 eV.", "The model leaves out anisotropy, which can hold a collinear order against a small gain.", "The Curie–Weiss temperature is much rougher than an ordering temperature, and can have the wrong sign where couplings compete.", "A coupling's neighbours are the number of such pairs that an atom of its first site has, on average.", "For Cr, Mn, Fe and Ni, r²SCAN's couplings are about 1.1 to 1.7 times too strong (judging by Alaei et al., arXiv:2504.15764). Classical spins order too low, which partly hides that in the temperature.", "The values leave out spin–orbit coupling.", "The remaining notes are on the crystal's structure and ground state.", "r²SCAN+rVV10 can choose the wrong magnetic order, or give one to a crystal that really has none."], "caution": "Some of these results are doubtful; see the notes after them.", "structure": {"cell": {"a": 4.073, "b": 10.775, "c": 7.662, "beta": 103.91}, "sites": [["Mn", "2e", 0.4873, 0.25, 0.0765], ["In", "2e", 0.2051, 0.25, 0.4816], ["Ti", "2a", 0, 0, 0], ["Te", "2e", 0.8918, 0.25, 0.8462], ["Te", "4f", 0.3678, 0.5424, 0.7353]], "relaxed_in": "r²SCAN+rVV10", "starting_structure": "a calculated one from the Open Quantum Materials Database"}, "values": {"neel_temperature_K": 170, "mean_field_temperature_K": 528, "curie_weiss_temperature_K": -305, "model_keeps_the_order": false, "magnon_bandwidth_meV": null, "mean_spins_with_what_they_induce_μB": {"Mn": 4.49, "Ti": 0.77}, "chief_couplings": [{"pair": "Mn–Ti", "distance_Å": 3.31, "neighbours": 2, "spins": "opposed", "J_meV": -47.6}, {"pair": "Mn–Ti", "distance_Å": 3.54, "neighbours": 2, "spins": "parallel", "J_meV": 13.0}, {"pair": "Mn–Mn", "distance_Å": 4.07, "neighbours": 2, "spins": "opposed", "J_meV": -15.0}, {"pair": "Mn–Mn", "distance_Å": 5.52, "neighbours": 2, "spins": "opposed", "J_meV": -2.5}, {"pair": "Mn–Mn", "distance_Å": 6.63, "neighbours": 2, "spins": "parallel", "J_meV": 6.2}, {"pair": "Mn–Mn", "distance_Å": 7.08, "neighbours": 2, "spins": "parallel", "J_meV": -14.7}, {"pair": "Mn–Mn", "distance_Å": 8.42, "neighbours": 2, "spins": "parallel", "J_meV": -1.9}, {"pair": "Ti–Ti", "distance_Å": 4.07, "neighbours": 2, "spins": "opposed", "J_meV": 0.5}]}, "ground_state": {"method": "r²SCAN+rVV10", "program": "dft", "energy_above_hull_meV_per_atom": 68, "magnetic_order": "antiferromagnetic"}, "notes_on_the_results": {"notes": ["With all its spins parallel, the crystal lies 31 meV per spin above this order in r²SCAN+rVV10, which is far less than in the model. So its spins don't follow the model, and none of these values can be relied on.", "In this calculation it is an insulator, with a gap of 0.33 eV. That is judged on a k-mesh, between whose points so narrow a gap may close.", "All of one atom's couplings add up to: Mn +143, Ti +126 meV. In such a sum each counts as positive where it favours this order. The model fades them out between 7 and 14 Å, and each sum is of the faded ones, though the chief couplings are given whole. In the model, parallel spins lie 113 meV per spin above this order, with the structure held.", "Cooled in UppASD, the model ends in a spiral or canted state, 0.48 meV per spin below this order. That gain is 0.7% of the cooled state's energy. In that state the Mn–Ti pairs at 3.54 Å that are parallel in this order have a mean cosine of +0.76, and the Mn–Mn pairs at 7.08 Å that are parallel in this order have a mean cosine of +0.16.", "In a classical Monte Carlo (UppASD) the cooled state orders at 170 K, against 528 K in mean field. That state isn't the collinear order that was calculated, but is nearly level with it and has no net moment either, so its temperatures are taken for the crystal's. In one direction its order has next to no stiffness, since its layers or chains are hardly coupled or since couplings cancel, and a lone layer or chain of such spins never quite orders. So the Monte Carlo's figure is only an estimate: the temperature at which the order spreads across the finite sample that was simulated, or across one of its layers. Whether and where the real crystal orders would depend on its anisotropy and on quantum fluctuations, which are left out.", "With the same couplings, quantum spins that all had one S would have mean-field and Curie–Weiss temperatures (S + 1)/S times as large as these classical ones. But the model's moments differ in size, and if the real spins do too, no such factor holds.", "The remaining notes are on the crystal's structure and ground state.", "The crystal's relaxation began in space group Cmcm with 12 atoms in the primitive cell, and didn't keep that symmetry.", "The ground state's band edges weren't searched for again with spin–orbit coupling, so its gap with that may be too wide.", "Calculated moments can open a gap as narrow as this crystal's in one that is really a metal, as r²SCAN's do in TaSe₂, though a real gap may also be wider."]}, "run_times": {"this_property": ["r²SCAN single point (24 atoms, 24 k-points, spin-polarised, light settings): 21 s on 16 vCPUs (Intel Xeon).", "r²SCAN single point with exchange couplings (24 atoms, 48 k-points, spin-polarised): 37 min on 16 vCPUs (Intel Xeon).", "UppASD, classical Heisenberg Monte Carlo temperature scan with the model's ground state (8 spins and 568 couplings per cell, supercells of some thousands of spins): 2.4 min on 16 vCPUs (AMD EPYC).", "Together these used 11 vCPU-hours."]}}